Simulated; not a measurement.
{"formula": "Ba3Sn2P4", "space_group": "P2_1/c", "property": "point defect", "of": {"defect": "O on P's site", "site": ["P", "4e", 0.0694, 0.6793, 0.1989]}, "method": {"name": "r²SCAN+rVV10 supercell at one k-point, searched from several starting structures in PBEsol, corrected for its size, and set against HSE06's band edges", "program": "VASP 6.6.1, with our DFT code for the band edges and the permittivity, and pydefect 0.10.1 for the correction"}, "notes": ["Charges from +1 to −1 were calculated, in a supercell of 108 atoms whose images lie 13.1 Å apart. There, at one mean-value k-point, away from Γ, VASP relaxed twelve defect structures with PBEsol, and then, with r²SCAN+rVV10, the best at each charge that the defect held. A relaxation stops, often at its first step in the second functional, once it is predicted to gain under 4 meV more in the first or 8 meV in the second, and that gain is counted. One that runs out of steps may have up to 50 meV left. The size correction (after Kumagai and Oba) uses a static permittivity of 16.8 to 18.2 by axis. Of three sites it is on the one that is lowest at a charge of +1, by 0.46 and 0.51 eV in PBEsol. Its other charges were started only there, and on another site its levels may differ. Of the four sites that P has, only three were calculated.", "O₂ is taken as no richer than at 1000 K and 1 bar, and all else is at 0 K.", "Only the nearest neighbours are listed, so longer bonds may be left out."], "caution": "Some of these results are doubtful; see the notes after them.", "structure": {"cell": {"a": 7.906, "b": 19.331, "c": 7.878, "beta": 112.82}, "sites": [["Ba", "4e", 0.1813, 0.1955, 0.0515], ["Ba", "4e", 0.233, 0.0614, 0.5481], ["Ba", "4e", 0.2968, 0.688, 0.9302], ["Sn", "4e", 0.2276, 0.5055, 0.5542], ["Sn", "4e", 0.3542, 0.6203, 0.413], ["P", "4e", 0.0268, 0.5571, 0.7099], ["P", "4e", 0.0694, 0.6793, 0.1989], ["P", "4e", 0.4421, 0.1897, 0.8166], ["P", "4e", 0.4688, 0.072, 0.2811]], "relaxed_in": "r²SCAN+rVV10", "starting_structure": "a measured one from the Crystallography Open Database"}, "values": {"host_band_gap_eV": 1.34, "stable_charges": [1, -1], "further_charges_may_be_stable": true, "transition_levels": [{"charges": "+1/-1", "above_valence_band_eV": 0.85, "below_conduction_band_eV": 0.49}], "formation_energy_with_fermi_level_at_valence_band_top_eV": {"+1": 1.02, "-1": 2.73}, "formation_energy_with_fermi_level_in_mid_gap_eV": 1.7, "growth_for_these_energies": {"favours_the_defect": "most", "chemical_potentials_from_elements_at_0_K_eV": {"O": -4.36, "P": -0.7}, "in_equilibrium_with": ["solid BaSn₂ from the Materials Project", "solid Ba₃(PO₄)₂ from the Materials Project", "solid Ba₃SnP₃ from the Materials Project"]}}, "ground_state": {"method": "r²SCAN+rVV10", "program": "our DFT code", "energy_above_hull_meV_per_atom": 0, "magnetic_order": "none"}, "notes_on_the_results": {"notes": ["Aligned by the mean electrostatic potential, HSE06's valence-band top lies 0.23 eV below r²SCAN+rVV10's, and its conduction-band bottom 0.18 eV above r²SCAN+rVV10's, whose gap is 0.94 eV with the supercell's settings. These values leave out spin–orbit coupling, which hardly changes the ground state's gap. Unless it is said below, a deep level stays put while those edges move, so its depth changes by that edge's shift.", "The level (+1/−1) is where those two charges cross, but the charge 0 may be stable between them, since the search for a trapped electron found only one that has at most a quarter of its orbital on any one atom, and whose depth this method can't give. The charge of −1 may not be stable at all, since the state at a charge of 0 may lie lower.", "At a charge of +1, it has 1 Sn at 2.04 Å, where P had 1 Sn at 2.50 Å, and lies 0.8 Å off the site. At a charge of −1, it has 4 Ba at 2.52 to 2.78 Å, where P had 1 Sn at 2.50 Å (of which 1 Sn is now 3.50 Å away), and lies 1.1 Å off the site, and one Ba atom has moved 1.0 Å towards the defect's site.", "These further numbers aren't settled. A state at a charge of 0 isn't counted, since a carrier might trap itself more deeply. If it is counted, then by r²SCAN+rVV10's own states, at +1, 0 and −1, the metastable (+1/0) lies 0.19 eV below the conduction-band bottom. At a charge of 0 the search for a trapped electron found one that is bound by 0.16 eV, but only 21% of it lies on its leading atom. The distortion that traps the electron costs 0.58 eV, so that its light would peak at 0.60 eV.", "The remaining notes are on the crystal's structure and ground state.", "At its size, the gap in r²SCAN+rVV10 is typically 20 to 40% too narrow, by our tests, and can be under half the real one."], "on_the_method": {"known_error": "Twenty donors' levels were 0.15 eV from measured ones on average, but the seven deeper than 0.1 eV were 0.4 off and the worst 1.4; formation energies were 0.5 eV off for Schottky and Frenkel pairs, nearly all in halides, and a like calculation of neutral oxygen vacancies was 0.8 eV off."}}, "run_times": {"this_property": ["Our DFT code, r²SCAN single point (36 atoms, 10 k-points): 37 s on 4 vCPUs (AMD EPYC).", "Our DFT code, r²SCAN single point (36 atoms, 48 k-points): 29 s on 16 vCPUs (AMD EPYC).", "Our DFT code, r²SCAN single point with band energies, 3 runs (36 atoms, 10 k-points): from 17 s (bands at 10 k-points) to 42 s (bands at 43 k-points) on 16 vCPUs (AMD EPYC), summing to 78 s.", "Our DFT code, HSE06 single point with band energies (36 atoms, 6 k-points, bands at 3 k-points): 5.1 min on 32 vCPUs (AMD EPYC).", "Our DFT code, r²SCAN single point with band energies (36 atoms, 20 k-points, bands at 4 k-points): 21 s on 16 vCPUs (AMD EPYC).", "Our DFT code, r²SCAN DFPT Γ-point phonons, permittivity and Born charges with their ground state (36 atoms, 24 k-points, further k-points of its own for the field's response): 8.5 min on 16 vCPUs (AMD EPYC).", "pydefect, finite-size charge corrections, 27 runs: 2 to 7 s each on 4 vCPUs, summing to 95 s.", "Its runs, timed or not, include those on the perfect crystal, and any on an element, but not those behind its hull of competing phases."]}}